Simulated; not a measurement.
{"material": "Al₃Sc(111) on Ta-ended TaN(0001) (ε-TaN structure)", "family": "metal films on ceramics with which they would react", "design": {"metal": "Al3Sc(111)", "substrate": "epsilon-TaN(0001):Ta"}, "interface": "Al₃Sc(111) on Ta-ended TaN(0001) (ε-TaN structure)", "metal_structure": "L1₂", "model": "A clean film on a clean face, at 0 K. It is strained to a common cell with at least six of its atoms to a layer, and never to a smaller one or a multiple of that, even where the two lattices match, so it usually meets the face at many different sites. The work of adhesion is the work to part them, or twice the metal's surface energy if that is less. The contact angle follows from it by the Young–Dupré equation.", "method": "r²SCAN+rVV10 with PAW at 450 eV, in the DFT code. The learned potential PET-MAD searched for the face's reconstruction and the film's placing, and DFT relaxed the lowest that it found, with the ceramic's lower half held and the film's outer layers rigid. There is no dipole correction. Each material's crystal and surface energy, and an insulator's band edges, were calculated once beforehand, and aren't among this design's timed runs.", "check_against_measurements": {"summary": "This method failed its check. On 45 pairs that would react, changes in the work of adhesion were 1.3 J/m² from those of liquid drops, mostly read at second hand, where 0.45 was allowed and predicting none gives 0.94. Under half of the large changes had the right sign. The drops' works were divided by 0.78, for temperature. A real drop lies on the products of its reaction, while this film lies on the unreacted crystal. The angle was not scored, and the height and any barrier are unchecked.", "properties": {}}, "warnings": ["This face's ending names its highest atoms, or an ionic crystal's highest cation, which needn't make up its whole outer plane.", "The film is perfectly ordered, and none of its elements is let gather at a face. Its contact angle is only formal."], "caution": "Some of these results are doubtful; see the notes after them.", "work_of_adhesion_J_per_m2": 3.0, "work_to_part_J_per_m2": 4.51, "work_to_part_before_sides_relax_J_per_m2": 4.61, "work_to_part_by_PET_MAD_J_per_m2": 4.27, "given_back_as_sides_relax_J_per_m2": {"film": 0.05, "ceramic": 0.05}, "contact_angle_degrees": 0, "metal_surface_energy_J_per_m2": 1.5, "ceramic_surface_energy_mean_of_both_faces_J_per_m2": 3.96, "first_layer_above_highest_ceramic_atom_angstrom": 2.12, "first_layer_to_nearest_ceramic_atom": {"Al–Ta": {"least_angstrom": 2.76, "mean_angstrom": 2.77, "film_atoms": 9, "film_atoms_near_the_least": 9, "near_means_within_angstrom": 0.35}, "Al–N": {"least_angstrom": 3.87, "mean_angstrom": 3.87, "film_atoms": 9, "film_atoms_near_the_least": 9, "near_means_within_angstrom": 0.35}, "Sc–Ta": {"least_angstrom": 2.92, "mean_angstrom": 2.92, "film_atoms": 3, "film_atoms_near_the_least": 3, "near_means_within_angstrom": 0.35}, "Sc–N": {"least_angstrom": 4.02, "mean_angstrom": 4.02, "film_atoms": 3, "film_atoms_near_the_least": 3, "near_means_within_angstrom": 0.35}}, "in_the_top_angstrom_of_a_cell_of_the_bare_face": "2 Ta", "area_angstrom2": 93.3, "film_principal_strains": [0.0386, 0.0386], "angle_as_laid_between_film_shortest_in_plane_bond_and_face_shortest_repeat_degrees": 30.0, "k_mesh": [3, 3, 1], "crystals": ["TaN is indexed in P-62m, with a = 5.189 Å, c = 2.904 Å, as DFT relaxed it. It started from the Crystallography Open Database's entry 2106407, which PET-MAD relaxed first.", "Al₃Sc is indexed in Pm-3m, with a = 4.079 Å, as DFT relaxed it. It started from the Materials Project's entry mp-2121, which PET-MAD relaxed first."], "structure_relaxed_by_PET_MAD": {"cell_angstrom": [[10.378, 0.0, 0.0], [-5.189, 8.988, 0.0], [0.0, 0.0, 27.378]], "elements": ["Ta", "Ta", "Ta", "Ta", "N", "N", "N", "N", "N", "N", "N", "N", "N", "N", "N", "N", "Ta", "Ta", "Ta", "Ta", "Ta", "Ta", "Ta", "Ta", "Ta", "Ta", "Ta", "Ta", "N", "N", "N", "N", "N", "N", "N", "N", "N", "N", "N", "N", "Ta", "Ta", "Ta", "Ta", "Ta", "Ta", "Ta", "Ta", "Ta", "Ta", "Ta", "Ta", "N", "N", "N", "N", "N", "N", "N", "N", "N", "N", "N", "N", "Ta", "Ta", "Ta", "Ta", "Ta", "Ta", "Ta", "Ta", "Al", "Al", "Al", "Al", "Al", "Al", "Al", "Al", "Al", "Sc", "Sc", "Sc", "Al", "Al", "Al", "Al", "Al", "Al", "Al", "Al", "Al", "Sc", "Sc", "Sc", "Al", "Al", "Al", "Al", "Al", "Al", "Al", "Al", "Al", "Sc", "Sc", "Sc", "Al", "Al", "Al", "Al", "Al", "Al", "Al", "Al", "Al", "Sc", "Sc", "Sc"], "positions_angstrom": [[5.189, 8.987, 5.5], [7.783, 4.494, 5.5], [-0.0, 8.987, 5.5], [2.594, 4.494, 5.5], [-3.256, 8.987, 5.515], [-0.662, 4.494, 5.515], [1.933, 8.987, 5.515], [4.527, 4.494, 5.515], [1.628, 2.819, 5.515], [-0.967, 7.313, 5.515], [6.816, 2.819, 5.515], [4.222, 7.313, 5.515], [9.411, 1.674, 5.515], [6.817, 6.168, 5.515], [4.222, 1.674, 5.515], [1.628, 6.168, 5.515], [-0.0, 2.996, 6.701], [-2.595, 7.49, 6.701], [5.189, 2.996, 6.701], [2.594, 7.49, 6.701], [2.594, 1.498, 6.701], [-0.0, 5.992, 6.701], [7.783, 1.498, 6.701], [5.189, 5.992, 6.701], [0.0, 0.0, 8.281], [-2.594, 4.494, 8.281], [5.189, 0.0, 8.281], [2.594, 4.494, 8.281], [2.038, 0.0, 8.281], [-0.557, 4.494, 8.281], [7.227, 0.0, 8.281], [4.632, 4.494, 8.281], [1.576, 2.729, 8.281], [-1.019, 7.223, 8.281], [6.765, 2.729, 8.281], [4.17, 7.223, 8.281], [-1.019, 1.765, 8.281], [-3.613, 6.259, 8.281], [4.17, 1.765, 8.281], [1.576, 6.259, 8.281], [-0.003, 3.0, 9.71], [-2.59, 7.488, 9.71], [5.188, 2.995, 9.733], [2.59, 7.484, 9.71], [2.598, 1.499, 9.71], [-0.001, 5.992, 9.733], [7.779, 1.502, 9.71], [5.186, 5.986, 9.71], [5.187, 8.986, 11.243], [7.79, 4.477, 11.302], [-0.019, 8.987, 11.302], [2.601, 4.507, 11.304], [-3.166, 8.99, 11.164], [-0.569, 4.507, 11.204], [2.01, 8.989, 11.168], [4.621, 4.483, 11.204], [1.586, 2.752, 11.169], [-1.006, 7.227, 11.206], [6.757, 2.744, 11.206], [4.174, 7.234, 11.166], [9.364, 1.752, 11.166], [6.777, 6.234, 11.17], [4.184, 1.76, 11.207], [1.569, 6.242, 11.208], [0.016, 2.98, 12.571], [-2.623, 7.483, 12.569], [5.184, 2.995, 12.672], [2.594, 7.514, 12.571], [2.567, 1.508, 12.572], [-0.006, 5.991, 12.674], [7.784, 1.472, 12.572], [5.206, 6.007, 12.573], [-1.844, 6.06, 14.799], [8.692, -0.003, 14.747], [3.351, 2.928, 14.801], [6.04, 4.614, 14.804], [0.971, 7.543, 14.801], [0.832, 1.447, 14.74], [-4.355, 7.534, 14.742], [6.164, 1.446, 14.803], [0.86, 4.366, 14.8], [-1.778, 3.084, 14.913], [3.408, 5.905, 14.912], [3.558, 0.0, 14.911], [0.001, 2.99, 17.181], [5.189, 5.994, 17.181], [5.286, -0.002, 17.143], [7.784, 1.496, 17.18], [2.542, 4.409, 17.142], [-2.602, 7.492, 17.179], [-2.647, 4.581, 17.139], [2.594, 7.497, 17.176], [2.587, 1.5, 17.176], [-0.004, -0.002, 17.175], [5.186, 2.994, 17.182], [-0.004, 5.99, 17.178], [6.917, 2.996, 19.523], [1.728, 5.992, 19.523], [1.728, 0.0, 19.523], [-0.866, 4.494, 19.523], [4.323, 7.49, 19.523], [4.323, 1.498, 19.523], [-0.866, 1.498, 19.523], [4.323, 4.494, 19.523], [-0.866, 7.49, 19.523], [-3.461, 5.992, 19.523], [6.917, 0.0, 19.523], [1.728, 2.996, 19.523], [-1.731, 5.992, 21.878], [8.647, 0.0, 21.878], [3.458, 2.996, 21.878], [6.052, 4.494, 21.878], [0.863, 7.49, 21.878], [0.863, 1.498, 21.878], [-4.326, 7.49, 21.878], [6.052, 1.498, 21.878], [0.863, 4.494, 21.878], [-1.731, 2.996, 21.878], [3.458, 5.992, 21.878], [3.458, 0.0, 21.878]]}, "structure_relaxed_by_DFT": {"cell_angstrom": [[10.378, 0.0, 0.0], [-5.189, 8.988, 0.0], [0.0, 0.0, 27.378]], "elements": ["Ta", "Ta", "Ta", "Ta", "N", "N", "N", "N", "N", "N", "N", "N", "N", "N", "N", "N", "Ta", "Ta", "Ta", "Ta", "Ta", "Ta", "Ta", "Ta", "Ta", "Ta", "Ta", "Ta", "N", "N", "N", "N", "N", "N", "N", "N", "N", "N", "N", "N", "Ta", "Ta", "Ta", "Ta", "Ta", "Ta", "Ta", "Ta", "Ta", "Ta", "Ta", "Ta", "N", "N", "N", "N", "N", "N", "N", "N", "N", "N", "N", "N", "Ta", "Ta", "Ta", "Ta", "Ta", "Ta", "Ta", "Ta", "Al", "Al", "Al", "Al", "Al", "Al", "Al", "Al", "Al", "Sc", "Sc", "Sc", "Al", "Al", "Al", "Al", "Al", "Al", "Al", "Al", "Al", "Sc", "Sc", "Sc", "Al", "Al", "Al", "Al", "Al", "Al", "Al", "Al", "Al", "Sc", "Sc", "Sc", "Al", "Al", "Al", "Al", "Al", "Al", "Al", "Al", "Al", "Sc", "Sc", "Sc"], "positions_angstrom": [[5.189, 8.987, 5.5], [7.783, 4.494, 5.5], [-0.0, 8.987, 5.5], [2.594, 4.494, 5.5], [-3.256, 8.987, 5.515], [-0.662, 4.494, 5.515], [1.933, 8.987, 5.515], [4.527, 4.494, 5.515], [1.628, 2.819, 5.515], [-0.967, 7.313, 5.515], [6.816, 2.819, 5.515], [4.222, 7.313, 5.515], [9.411, 1.674, 5.515], [6.817, 6.168, 5.515], [4.222, 1.674, 5.515], [1.628, 6.168, 5.515], [-0.0, 2.996, 6.701], [-2.595, 7.49, 6.701], [5.189, 2.996, 6.701], [2.594, 7.49, 6.701], [2.594, 1.498, 6.701], [-0.0, 5.992, 6.701], [7.783, 1.498, 6.701], [5.189, 5.992, 6.701], [0.0, 0.0, 8.281], [-2.594, 4.494, 8.281], [5.189, 0.0, 8.281], [2.594, 4.494, 8.281], [2.038, 0.0, 8.281], [-0.557, 4.494, 8.281], [7.227, 0.0, 8.281], [4.632, 4.494, 8.281], [1.576, 2.729, 8.281], [-1.019, 7.223, 8.281], [6.765, 2.729, 8.281], [4.17, 7.223, 8.281], [-1.019, 1.765, 8.281], [-3.613, 6.259, 8.281], [4.17, 1.765, 8.281], [1.576, 6.259, 8.281], [0.003, 3.002, 9.693], [-2.59, 7.484, 9.693], [5.189, 2.996, 9.712], [2.587, 7.489, 9.693], [2.598, 1.503, 9.693], [-0.0, 5.992, 9.712], [7.776, 1.498, 9.693], [5.192, 5.985, 9.693], [5.189, 8.988, 11.227], [7.798, 4.468, 11.27], [-0.03, 8.988, 11.27], [2.609, 4.519, 11.27], [-3.163, 8.987, 11.133], [-0.556, 4.502, 11.176], [1.999, 8.987, 11.147], [4.633, 4.485, 11.176], [1.595, 2.761, 11.147], [-1.012, 7.218, 11.176], [6.757, 2.733, 11.176], [4.176, 7.233, 11.132], [9.365, 1.755, 11.132], [6.783, 6.225, 11.146], [4.177, 1.77, 11.176], [1.568, 6.255, 11.175], [0.007, 2.973, 12.541], [-2.618, 7.494, 12.541], [5.189, 2.996, 12.651], [2.611, 7.507, 12.541], [2.571, 1.492, 12.541], [0.0, 5.992, 12.651], [7.801, 1.48, 12.541], [5.196, 6.015, 12.541], [-1.845, 6.078, 14.786], [8.736, -0.001, 14.694], [3.343, 2.909, 14.785], [6.035, 4.637, 14.786], [0.996, 7.546, 14.785], [0.818, 1.42, 14.691], [-4.37, 7.566, 14.692], [6.185, 1.44, 14.784], [0.846, 4.35, 14.787], [-1.797, 3.109, 14.838], [3.393, 5.877, 14.838], [3.588, -0.0, 14.84], [-0.002, 2.99, 17.13], [5.187, 5.998, 17.13], [5.282, 0.0, 17.116], [7.788, 1.495, 17.13], [2.546, 4.412, 17.116], [-2.602, 7.492, 17.13], [-2.643, 4.576, 17.116], [2.599, 7.493, 17.13], [2.588, 1.495, 17.13], [-0.001, -0.0, 17.11], [5.188, 2.996, 17.098], [-0.001, 5.992, 17.099], [6.917, 2.996, 19.468], [1.728, 5.992, 19.468], [1.728, 0.0, 19.468], [-0.866, 4.494, 19.468], [4.322, 7.49, 19.468], [4.322, 1.498, 19.468], [-0.866, 1.498, 19.468], [4.322, 4.494, 19.468], [-0.866, 7.49, 19.468], [-3.461, 5.992, 19.468], [6.917, 0.0, 19.468], [1.728, 2.996, 19.468], [-1.731, 5.992, 21.823], [8.647, 0.0, 21.823], [3.458, 2.996, 21.823], [6.052, 4.494, 21.823], [0.863, 7.49, 21.823], [0.863, 1.498, 21.823], [-4.326, 7.49, 21.823], [6.052, 1.498, 21.823], [0.863, 4.494, 21.823], [-1.731, 2.996, 21.823], [3.458, 5.992, 21.823], [3.458, 0.0, 21.823]]}, "work_of_adhesion_is_capped": "The calculated work to part is larger than the metal's own work of cohesion, so the work of adhesion is the latter. The work to part is the interface's, and a margin of under about 0.1 J/m² doesn't settle which would break first.", "notes_on_the_results": {"known_limit": "The work to part is the strained film's, while the metal's surface energy is the unstrained one. The contact angle, the cap on the work of adhesion and any interface energy therefore mix the two, and may be biased where the strain changes the film's area by over 5%, as it does in this cell. The size of that bias wasn't calculated. ", "warnings": ["By PET-MAD's energies of known phases, these two would react, by 0.23 eV an atom. This is their contact before any new phase has grown."]}, "run_times": ["search of a film's placings with PET-MAD (120 atoms): 44 s on 16 vCPUs (AMD EPYC).", "r²SCAN+rVV10 relaxation of a slab, 5 runs (48 to 120 atoms): 51 to 169 s each on 16 vCPUs (AMD EPYC, Intel Xeon)."]}